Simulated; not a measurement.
{"formula": "SrIrO3", "space_group": "C2/c", "property": "phonon spectrum", "method": {"name": "harmonic phonons by finite displacements in r²SCAN", "program": "Our DFT code for the forces and phonopy 4.13 for the dynamical matrices, with our own scripts for the force constants, their interpolation and the sums", "known_error": "In our tests of r²SCAN, 11 of 136 crystals with a measured structure had an imaginary mode, and in 7 crystals whose lowest mode was at 20i to 73i cm⁻¹, VASP's lay within 9 cm⁻¹ of it. Those tests had phonopy's usual interpolation, and not this one, which hasn't been tested against measurement. It's least sure for the softest sound waves, which it can make too stiff or too soft, above all in layers, chains or molecules."}, "notes": ["Those differ slightly, which adds to the error of any difference between the runs, and can by itself fail a check.", "The force constants are from frozen waves at 6 distinct wavevectors, on a superlattice that is at least 11 Å across.", "The k-mesh stands for a supercell 38 Å across, and not the 48 or more that we aim at in a metal, to keep within our limits on one calculation's memory and time. The softest waves were calculated again with more k-points.", "The electrons are smeared by 0.15 eV, which weakens any anomaly that comes from the Fermi surface.", "The zone's boundary is listed only where a wave doubles the cell.", "The k-points can move a metal's low modes far: in our tests a denser mesh raised one by half in one metal, and made a large imaginary one real in another.", "The spectrum is that of this magnetic state, and weak moments that the real metal lacks could hide an instability.", "A negative frequency is an imaginary one.", "Wavevectors q are in the reciprocal axes of the conventional cell. After ≡ comes the shortest equivalent one.", "The values leave out spin–orbit coupling.", "The remaining notes are on the crystal's structure and ground state.", "A real form can lie above another if it is made at high pressure or temperature. DFT can also misrank two forms, as r²SCAN puts rutile above anatase, and hcp Co above bcc.", "Without a U, r²SCAN can turn an insulating oxide or halide with moments into a metal.", "r²SCAN can give a metal moments that are too large, or that the real one lacks, and can choose the wrong order."], "caution": "Some of these results are doubtful; see the notes after them.", "structure": {"cell": {"a": 5.612, "b": 9.569, "c": 14.219, "beta": 93.4}, "sites": [["Sr", "4e", 0, 0.0079, 0.25], ["Sr", "8f", 0.0156, 0.3337, 0.6003], ["Ir", "4a", 0, 0, 0], ["Ir", "8f", 0.021, 0.336, 0.1538], ["O", "4e", 0, 0.4953, 0.25], ["O", "8f", 0.0773, 0.1491, 0.094], ["O", "8f", 0.1738, 0.0939, 0.8999], ["O", "8f", 0.1972, 0.403, 0.455], ["O", "8f", 0.231, 0.2644, 0.2646]], "relaxed_in": "r²SCAN", "starting_structure": "a calculated one from the Materials Project"}, "values": {"has_imaginary_modes": true, "most_imaginary_frequency_cm-1": -70, "most_imaginary_at": "q = (1/2, 1/2, 0)", "highest_frequency_cm-1": 651, "optical_frequencies_at_gamma_cm-1": [46, 51, 52, 55, 70, 81, 81, 97, 103, 104, 106, 110, 111, 113, 113, 119, 120, 126, 127, 131, 134, 142, 143, 146, 148, 150, 162, 165, 166, 170, 181, 183, 186, 186, 192, 193, 195, 202, 205, 218, 231, 258, 265, 290, 295, 296, 300, 316, 337, 338, 347, 347, 350, 356, 359, 360, 366, 366, 387, 399, 406, 408, 412, 424, 431, 489, 491, 500, 504, 506, 506, 536, 544, 571, 584, 591, 592, 600, 606, 609, 613, 628, 629, 635, 635, 644, 649], "frequencies_at_zone_boundary_cm-1": {"q = (1/2, 1/2, 0)": [-70, 51, 60, 69, 69, 71, 75, 76, 80, 88, 95, 95, 96, 97, 102, 106, 107, 109, 116, 122, 124, 124, 130, 131, 139, 141, 147, 150, 154, 160, 161, 169, 172, 173, 181, 188, 195, 197, 205, 213, 215, 226, 228, 241, 272, 277, 277, 283, 304, 316, 321, 327, 330, 338, 338, 345, 354, 370, 378, 384, 388, 393, 396, 400, 412, 418, 426, 431, 492, 492, 496, 502, 505, 511, 548, 552, 574, 587, 588, 589, 596, 598, 606, 614, 624, 633, 636, 637, 650, 651], "q = (1/2, 1/2, 1/2)": [-67, 58, 59, 65, 68, 74, 75, 81, 84, 87, 89, 93, 96, 100, 100, 104, 108, 110, 111, 122, 126, 128, 128, 131, 136, 142, 153, 154, 155, 156, 160, 165, 170, 172, 178, 180, 199, 204, 205, 211, 219, 222, 224, 242, 273, 274, 280, 283, 309, 310, 325, 325, 333, 336, 338, 340, 362, 367, 378, 386, 387, 394, 394, 400, 412, 420, 425, 431, 490, 496, 497, 500, 507, 508, 548, 551, 577, 586, 587, 589, 598, 598, 608, 612, 626, 633, 635, 637, 650, 651], "q = (0, 0, 1/2)": [29, 29, 31, 31, 55, 55, 64, 64, 70, 70, 92, 92, 105, 105, 111, 111, 116, 116, 123, 123, 124, 124, 133, 133, 146, 146, 152, 152, 160, 160, 161, 161, 167, 167, 184, 184, 192, 192, 193, 193, 202, 202, 226, 226, 261, 261, 292, 292, 299, 299, 325, 325, 339, 339, 351, 351, 359, 359, 363, 363, 376, 376, 403, 403, 409, 409, 429, 429, 490, 490, 503, 503, 504, 504, 540, 540, 577, 577, 591, 591, 607, 607, 608, 608, 629, 629, 633, 633, 647, 647], "q = (1, 0, 0) ≡ (0, 1, 0)": [57, 59, 72, 72, 73, 83, 86, 87, 89, 91, 93, 94, 94, 96, 98, 108, 111, 118, 121, 123, 123, 128, 135, 138, 142, 144, 148, 152, 157, 162, 169, 173, 173, 178, 184, 188, 201, 207, 209, 211, 220, 220, 241, 245, 272, 273, 281, 287, 321, 321, 330, 332, 339, 340, 346, 358, 360, 360, 378, 379, 380, 388, 390, 395, 408, 410, 420, 426, 489, 495, 497, 508, 520, 526, 536, 539, 577, 584, 586, 590, 596, 596, 603, 608, 624, 629, 633, 640, 649, 650], "q = (1, 0, 1/2) ≡ (0, 1, 1/2)": [59, 59, 72, 72, 77, 77, 89, 89, 91, 91, 94, 94, 96, 96, 104, 104, 107, 107, 124, 124, 128, 128, 133, 133, 150, 150, 154, 154, 159, 159, 162, 162, 173, 173, 191, 191, 201, 201, 210, 210, 222, 222, 243, 243, 273, 273, 285, 285, 323, 323, 330, 330, 337, 337, 352, 352, 364, 364, 373, 373, 388, 388, 392, 392, 411, 411, 420, 420, 492, 492, 503, 503, 522, 522, 539, 539, 580, 580, 588, 588, 596, 596, 605, 605, 628, 628, 635, 635, 650, 650]}, "dispersion_cm-1": {"(ζ, 0, 0)": {"ζ = 0": [0, 0, 0, 46, 51, 52, 55, 70, 81, 81, 97, 103, 104, 106, 110, 111, 113, 113, 119, 120, 126, 127, 131, 134, 142, 143, 146, 148, 150, 162, 165, 166, 170, 181, 183, 186, 186, 192, 193, 195, 202, 205, 218, 231, 258, 265, 290, 295, 296, 300, 316, 337, 338, 347, 347, 350, 356, 359, 360, 366, 366, 387, 399, 406, 407, 412, 424, 431, 489, 491, 500, 503, 506, 506, 536, 544, 571, 585, 591, 592, 600, 606, 609, 613, 628, 629, 635, 635, 644, 649], "ζ = 5/12*": [-45, -9, 55, 55, 63, 66, 67, 82, 87, 87, 90, 92, 96, 101, 102, 111, 112, 116, 117, 122, 122, 123, 130, 131, 135, 138, 151, 151, 159, 160, 163, 163, 167, 173, 182, 187, 195, 195, 204, 209, 211, 215, 237, 240, 269, 273, 284, 285, 294, 312, 325, 326, 336, 337, 338, 348, 352, 366, 380, 380, 389, 391, 395, 401, 415, 420, 424, 428, 491, 492, 497, 501, 509, 510, 548, 550, 575, 579, 588, 592, 596, 596, 606, 617, 627, 630, 636, 638, 646, 650], "ζ = 1/2*": [-44, -14, 61, 61, 68, 68, 70, 80, 87, 88, 89, 93, 97, 98, 104, 109, 110, 116, 117, 118, 119, 125, 132, 134, 135, 138, 151, 152, 156, 159, 161, 167, 174, 175, 183, 189, 195, 196, 207, 212, 215, 217, 236, 243, 271, 276, 283, 284, 295, 313, 324, 327, 336, 337, 338, 346, 354, 369, 382, 382, 391, 391, 393, 396, 415, 417, 426, 429, 492, 492, 498, 500, 511, 513, 548, 552, 575, 581, 586, 591, 596, 597, 605, 617, 625, 629, 637, 639, 647, 650], "ζ = 1": [57, 59, 72, 72, 73, 83, 86, 87, 89, 91, 93, 94, 94, 96, 98, 108, 111, 118, 121, 123, 123, 128, 135, 138, 142, 144, 148, 152, 157, 162, 169, 173, 173, 178, 184, 188, 201, 207, 209, 211, 220, 220, 241, 245, 272, 273, 281, 287, 321, 321, 330, 332, 339, 340, 346, 358, 360, 360, 378, 379, 380, 388, 390, 395, 408, 410, 420, 426, 489, 495, 497, 508, 520, 526, 536, 539, 577, 584, 586, 590, 596, 596, 603, 608, 624, 629, 633, 640, 649, 650]}, "(0, ζ, 0)": {"ζ = 0": [0, 0, 0, 46, 51, 52, 55, 70, 81, 81, 97, 103, 104, 106, 110, 111, 113, 113, 119, 120, 126, 127, 131, 134, 142, 143, 146, 148, 150, 162, 165, 166, 170, 181, 183, 186, 186, 192, 193, 195, 202, 205, 218, 231, 258, 265, 290, 295, 296, 300, 316, 337, 338, 347, 347, 350, 356, 359, 360, 366, 366, 387, 399, 406, 407, 412, 424, 431, 489, 491, 500, 503, 506, 506, 536, 544, 571, 585, 591, 592, 600, 606, 609, 613, 628, 629, 635, 635, 644, 649], "ζ = 1/2*": [36, 45, 54, 60, 65, 71, 75, 76, 83, 86, 93, 95, 103, 105, 108, 110, 114, 117, 118, 121, 130, 133, 135, 138, 140, 142, 143, 146, 157, 161, 162, 171, 174, 182, 184, 189, 194, 196, 200, 206, 208, 210, 228, 241, 262, 267, 291, 292, 307, 314, 326, 328, 344, 346, 347, 354, 358, 359, 367, 371, 376, 385, 400, 402, 409, 412, 419, 423, 489, 493, 500, 506, 512, 514, 538, 542, 572, 584, 587, 594, 597, 601, 606, 608, 625, 631, 631, 637, 645, 649], "ζ = 1": [57, 59, 72, 72, 73, 83, 86, 87, 89, 91, 93, 94, 94, 96, 98, 108, 111, 118, 121, 123, 123, 128, 135, 138, 142, 144, 148, 152, 157, 162, 169, 173, 173, 178, 184, 188, 201, 207, 209, 211, 220, 220, 241, 245, 272, 273, 281, 287, 321, 321, 330, 332, 339, 340, 346, 358, 360, 360, 378, 379, 380, 388, 390, 395, 408, 410, 420, 426, 489, 495, 497, 508, 520, 526, 536, 539, 577, 584, 586, 590, 596, 596, 603, 608, 624, 629, 633, 640, 649, 650]}, "(0, 0, ζ)": {"ζ = 0": [0, 0, 0, 46, 51, 52, 55, 70, 81, 81, 97, 103, 104, 106, 110, 111, 113, 113, 119, 120, 126, 127, 131, 134, 142, 143, 146, 148, 150, 162, 165, 166, 170, 181, 183, 186, 186, 192, 193, 195, 202, 205, 218, 231, 258, 265, 290, 295, 296, 300, 316, 337, 338, 347, 347, 350, 356, 359, 360, 366, 366, 387, 399, 406, 407, 412, 424, 431, 489, 491, 500, 503, 506, 506, 536, 544, 571, 585, 591, 592, 600, 606, 609, 613, 628, 629, 635, 635, 644, 649], "ζ = 1/4*": [15, 16, 30, 42, 42, 56, 57, 69, 75, 83, 91, 96, 105, 108, 108, 110, 114, 116, 119, 121, 127, 128, 131, 139, 140, 145, 147, 149, 153, 161, 164, 164, 168, 178, 183, 187, 187, 191, 194, 196, 200, 204, 221, 229, 259, 264, 291, 294, 297, 300, 318, 334, 338, 341, 350, 351, 358, 360, 361, 365, 368, 383, 400, 404, 408, 411, 426, 431, 489, 491, 501, 504, 505, 506, 537, 543, 573, 582, 591, 591, 602, 607, 609, 611, 628, 629, 634, 635, 645, 648], "ζ = 1/2": [29, 29, 31, 31, 55, 55, 64, 64, 70, 70, 92, 92, 105, 105, 111, 111, 116, 116, 123, 123, 124, 124, 133, 133, 146, 146, 152, 152, 160, 160, 161, 161, 167, 167, 184, 184, 192, 192, 193, 193, 202, 202, 226, 226, 261, 261, 292, 292, 299, 299, 325, 325, 339, 339, 351, 351, 359, 359, 363, 363, 376, 376, 403, 403, 409, 409, 429, 429, 490, 490, 503, 503, 504, 504, 540, 540, 577, 577, 591, 591, 607, 607, 608, 608, 629, 629, 633, 633, 647, 647]}}, "density_of_states": {"bin_width_cm-1": 40, "percent_of_modes": [1, 7, 13, 12, 9, 6, 3, 4, 8, 7, 5, 0, 7, 2, 6, 7, 2], "percent_imaginary": 0.7}, "mean_frequency_cm-1": null, "zero_point_energy_meV_per_atom": null, "vibrational_entropy_J_per_K_mol_atoms": null, "isochoric_heat_capacity_J_per_K_mol_atoms": null}, "ground_state": {"method": "r²SCAN", "program": "our DFT code", "energy_above_hull_meV_per_atom": 36, "magnetic_order": "ferromagnetic"}, "notes_on_the_results": {"notes": ["For the interpolation, each force constant is shared among its pair's periodic images, with weights that fall as the seventh power of their distance, and the shares are then adjusted to meet Born and Huang's conditions of rotational invariance and zero stress. That leaves the modes at the superlattice's own wavevectors as they were calculated.", "There are imaginary modes at 2 of the 6 wavevectors that were calculated. The lowest calculated mode is 70i cm⁻¹ at q = (1/2, 1/2, 0). It has 82% of its kinetic energy on O and 12% on Sr. O moves furthest. So in r²SCAN the crystal would distort at 0 K, but that functional can invent such a mode in a magnetic metal. In our test it gave a stable ferromagnet (hcp Co) a mode of about 250i cm⁻¹ in two codes, where PBEsol has a real one at 266 cm⁻¹.", "The sums over the modes don't count as values, since they need every mode to be real. With every imaginary mode, which is 0.7% of all, taken as a real one of the same size, the sums over the zone give a mean frequency of 300 cm⁻¹, a zero-point energy of 55.8 meV per atom, and at 298 K an entropy of 24.4 and a heat capacity of 20.3 J/(K·mol of atoms). The lowest gap in the spectrum runs from 246 to 258 cm⁻¹.", "It's calculated as a metal, without LO–TO splitting, so if the real crystal has a gap, the top of each band of modes may be too low.", "The forces are those of its calculated ferromagnetic order at 0 K.", "The dispersion's lines are in the reciprocal axes of the conventional cell, and run from Γ up to the wave that doubles the primitive cell. A point with * is interpolated, which is least sure for the lowest branches, and can make a real mode imaginary, or an imaginary one real.", "The remaining notes are on the crystal's structure and ground state.", "The crystal lies 36 meV per atom above another structure of this formula, one built by analogy with a form of CaIrO₃, in space group Cmcm.", "The ground state leaves out spin–orbit coupling, which is strong on Ir, and can change or remove the moments, and with them the order and any gap.", "A further run with spin–orbit coupling ended with markedly other moments than the ground state's, which may or may not be the coupling's doing."]}, "run_times": {"this_property": ["Our DFT code, r²SCAN single point, 220 runs (spin-polarised): from 31 s (30 atoms, 128 k-points) to 10 min (60 atoms, 64 k-points) on 16 vCPUs, summing to 11 h.", "Our DFT code, r²SCAN single point, 117 runs (60 atoms, 168 k-points, spin-polarised): 65 min to 2.4 h each on 16 vCPUs, summing to 163 h.", "phonopy, phonon spectrum and thermal properties from given force constants (30 atoms): 5 s on 4 vCPUs (Intel Xeon).", "phonopy, phonon spectrum and thermal properties from given force constants (30 atoms): 19 s on 1 vCPU (Intel Xeon).", "phonopy, phonon density of states from given force constants (30 atoms): 4 s on 1 vCPU (Intel Xeon).", "phonopy, phonon dispersion from given force constants (30 atoms): 1 s on 1 vCPU (Intel Xeon).", "Together these used 2790 vCPU-hours."]}}